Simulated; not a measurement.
{"material": "amorphous B₅₇Si₄₃ oxide", "family": "silicate glasses and oxynitrides", "design": {"base": "B", "second": "Si", "second_percent": 43, "third": null, "third_percent": 0, "fourth": null, "fourth_percent": 0, "nitrogen": 0}, "nominal_atomic_percent": {"B": 20.99, "O": 63.17, "Si": 15.84}, "method": "One cell of this glass, which learned potentials quenched from the melt and DFT then relaxed. One cell's values scatter about the glass's. Springs kept the hot anions from pairing. So fast a quench leaves more disorder than a real glass has, and the composition may really crystallise or unmix. VASP then calculated the cells in r²SCAN+rVV10 at one k-point, without spin. A learned potential proposes how the ions follow a strain or a field, and directions in which it slides are pinned. That can leave one cell's modulus a fifth too high. The moduli are Voigt's averages, an upper bound. Neighbours are counted within 1.32 times the cation's usual distance to its three nearest anions, and their means are over the cations. The mean bond length averages each kind of bond's median. The formation energy is from the elements' crystals and molecules, with no correction. The electrons' responses are plain r²SCAN's. The spectrum is of independent electrons on a finer mesh, with the empty bands raised by HSE06's shift. Tauc's line is fitted where α is 30,000 to 200,000 per cm, and no gap is given where it ends well below the cells' lowest transitions. The index is at 633 nm, from ε∞ in a finite field, with that spectrum's dispersion.", "check_against_measurements": {"summary": "Against measurements on dense films and bulk glasses of oxides and oxynitrides, this method's mean error, and its root-mean-square error in a change, were: density 1% low and 5% (45 cases); Young's modulus 18% low and 21% (29 cases); index 1% high and 3% (34 cases); dielectric constant κ 3% low and 37% (76 cases); Tauc gap 13% low and 23% (31 cases, and 1 with no value). Over amorphous materials of all sorts, they were 1% high and 2% for 50 bond lengths, and 1% high and 13% for 53 coordination numbers. No formation energy or thermal conductivity was compared.", "properties": {"density": {"bar": "met", "least_change_taken_as_resolved": "12%"}, "Young's modulus": {"bar": "missed, with an error in a change of 21% (23% among films), against a bar of 11% and 64% for predicting no change", "least_change_taken_as_resolved": "26%"}, "refractive index": {"bar": "missed, with an error in a change of 4.1% among films, against a bar of 3.5% and 19% for predicting no change", "least_change_taken_as_resolved": "7%"}, "dielectric constant κ": {"bar": "missed, with an error in a change of 37% (45% among films), against a bar of 15% and 90% for predicting no change", "least_change_taken_as_resolved": "57%"}, "Tauc gap": {"bar": "missed, with an error in a change of 23%, against a bar of 9% and 39% for predicting no change", "least_change_taken_as_resolved": "26%"}, "mean bond length": {"bar": "missed, with an error in a change of 2.7% among films, against a bar of 2% and 22% for predicting no change", "least_change_taken_as_resolved": "4%"}, "mean coordination number": {"bar": "missed, with an error in a change of 13% (15% among films), against a bar of 10% and 69% for predicting no change", "least_change_taken_as_resolved": "17%"}}}, "atoms_in_the_cell": {"B": 22, "O": 65, "Si": 16}, "density_g_per_cm3": 2.017, "mean_coordination": 3.421, "mean_bond_length_angstrom": 1.49, "formation_energy_ev_per_atom": -2.72, "failures": ["It gave no elastic constants. They came out unstable, which this method's noise can cause."], "structure_from_the_learned_potential": {"cubic_cell_side_angstrom": 11.3, "positions_angstrom": {"B": [[5.432, 11.263, 2.732], [0.984, 0.178, 5.008], [5.27, 5.381, 8.578], [3.292, 6.513, 3.367], [2.177, 3.249, 0.273], [1.645, 10.516, 2.788], [9.242, 2.882, 5.582], [6.127, 4.207, 1.81], [4.716, 1.018, 7.08], [8.122, 4.58, 7.011], [8.175, 1.282, 9.819], [5.896, 8.498, 5.641], [4.863, 10.652, 6.376], [6.582, 6.17, 5.882], [0.383, 11.006, 0.671], [9.045, 10.745, 8.241], [8.902, 0.446, 5.947], [0.685, 9.059, 5.577], [10.546, 8.205, 3.629], [3.69, 7.997, 11.206], [3.915, 7.507, 8.96], [0.259, 3.597, 10.029]], "O": [[9.67, 9.729, 8.901], [0.594, 8.35, 9.158], [7.386, 4.426, 2.37], [3.4, 5.447, 4.202], [9.607, 5.905, 1.172], [9.162, 10.784, 6.875], [1.492, 3.454, 3.895], [2.688, 9.768, 3.241], [3.915, 3.057, 3.089], [0.928, 10.379, 5.828], [8.231, 0.348, 8.846], [3.936, 8.473, 9.959], [5.832, 0.171, 6.984], [0.563, 4.007, 6.203], [10.666, 8.034, 2.282], [2.881, 7.435, 8.085], [1.287, 10.377, 1.478], [10.776, 4.474, 10.687], [0.075, 3.471, 8.686], [0.76, 5.946, 7.999], [8.822, 1.778, 6.267], [7.191, 2.232, 9.752], [3.506, 3.335, 5.616], [7.336, 5.703, 6.913], [10.014, 8.16, 11.018], [7.281, 7.249, 2.745], [8.118, 9.759, 2.703], [5.666, 3.078, 1.224], [5.988, 4.609, 9.448], [1.28, 2.896, 10.616], [4.824, 4.835, 7.395], [2.514, 3.923, 7.995], [8.732, 4.105, 5.894], [1.043, 0.103, 3.635], [4.597, 2.219, 7.655], [9.342, 8.01, 4.258], [0.32, 8.656, 4.313], [3.839, 8.775, 1.005], [6.95, 8.867, 4.865], [3.265, 6.687, 11.3], [11.154, 0.903, 1.059], [2.266, 6.556, 2.466], [4.97, 6.648, 8.951], [6.595, 5.588, 4.649], [9.105, 1.296, 10.822], [0.887, 1.417, 5.58], [5.235, 9.919, 2.863], [3.125, 2.333, 0.625], [5.378, 5.352, 2.141], [0.868, 8.114, 6.53], [6.53, 0.523, 3.322], [8.776, 0.91, 2.127], [9.753, 3.165, 1.318], [8.291, 4.025, 8.234], [3.757, 0.215, 6.425], [4.561, 0.731, 2.012], [4.141, 7.595, 3.452], [4.904, 9.389, 5.961], [2.181, 4.482, 0.861], [8.802, 0.05, 4.646], [0.065, 10.42, 10.779], [10.213, 2.821, 4.605], [0.709, 6.705, 0.439], [5.794, 7.255, 6.15], [8.148, 4.42, 10.868]], "Si": [[7.387, 3.827, 9.576], [3.049, 3.86, 4.165], [9.688, 1.584, 1.003], [8.066, 0.0, 3.22], [2.094, 6.083, 0.935], [0.98, 4.37, 7.702], [3.845, 3.577, 7.162], [10.547, 7.202, 0.909], [4.309, 2.308, 1.726], [9.524, 4.481, 0.406], [0.475, 2.894, 5.031], [6.705, 5.785, 3.059], [10.744, 9.168, 9.962], [1.264, 7.493, 7.965], [7.91, 8.457, 3.634], [3.938, 8.984, 2.597]]}}, "structure_relaxed_by_dft": {"cubic_cell_side_angstrom": 11.245, "positions_angstrom": {"B": [[5.458, 11.202, 2.716], [0.997, 0.219, 4.998], [5.218, 5.351, 8.525], [3.292, 6.478, 3.333], [2.149, 3.227, 0.252], [1.658, 10.477, 2.79], [9.183, 2.933, 5.562], [6.067, 4.162, 1.771], [4.701, 1.006, 7.051], [8.039, 4.596, 7.037], [8.174, 1.287, 9.745], [5.809, 8.423, 5.625], [4.803, 10.594, 6.322], [6.404, 6.072, 5.883], [0.419, 10.975, 0.662], [9.054, 10.682, 8.173], [8.921, 0.477, 5.881], [0.723, 9.047, 5.56], [10.527, 8.155, 3.637], [3.699, 8.022, 11.133], [3.963, 7.521, 8.9], [0.176, 3.588, 9.958]], "O": [[9.671, 9.653, 8.818], [0.653, 8.313, 9.151], [7.304, 4.33, 2.415], [3.391, 5.401, 4.155], [9.492, 5.883, 1.178], [9.186, 10.756, 6.805], [1.478, 3.446, 3.822], [2.71, 9.742, 3.246], [3.918, 3.0, 3.06], [0.972, 10.367, 5.823], [8.244, 0.33, 8.797], [3.996, 8.495, 9.893], [5.715, 0.036, 7.151], [0.59, 4.056, 6.137], [10.625, 7.965, 2.292], [2.928, 7.459, 8.023], [1.279, 10.306, 1.487], [10.568, 4.408, 10.598], [0.025, 3.478, 8.603], [0.82, 5.932, 7.991], [8.77, 1.802, 6.214], [7.131, 2.177, 9.705], [3.463, 3.295, 5.578], [7.204, 5.687, 6.923], [9.971, 8.135, 10.977], [7.249, 7.135, 2.872], [8.085, 9.64, 2.755], [5.6, 3.06, 1.136], [5.859, 4.514, 9.398], [1.21, 2.922, 10.565], [4.744, 4.837, 7.333], [2.486, 3.844, 7.976], [8.685, 4.147, 5.925], [1.066, 0.139, 3.626], [4.599, 2.208, 7.627], [9.346, 7.934, 4.303], [0.35, 8.664, 4.292], [3.862, 8.776, 1.002], [6.954, 8.773, 4.971], [3.211, 6.731, 11.191], [11.181, 0.956, 1.031], [2.271, 6.54, 2.427], [5.001, 6.636, 8.901], [6.409, 5.416, 4.682], [9.156, 1.405, 10.694], [0.85, 1.461, 5.56], [5.263, 9.863, 2.89], [3.051, 2.264, 0.619], [5.33, 5.324, 2.096], [0.885, 8.092, 6.507], [6.564, 0.528, 3.288], [8.779, 0.759, 1.983], [9.673, 3.145, 1.377], [8.214, 4.045, 8.265], [3.812, 0.334, 6.173], [4.578, 0.699, 1.979], [4.151, 7.552, 3.428], [4.824, 9.348, 5.865], [2.26, 4.47, 0.809], [8.865, 0.099, 4.568], [0.069, 10.394, 10.722], [10.141, 2.896, 4.566], [0.661, 6.591, 0.436], [5.613, 7.17, 6.075], [7.974, 4.371, 10.908]], "Si": [[7.277, 3.782, 9.574], [3.04, 3.818, 4.117], [9.692, 1.582, 0.963], [8.086, 11.21, 3.172], [2.093, 6.062, 0.899], [0.98, 4.36, 7.657], [3.81, 3.541, 7.12], [10.473, 7.15, 0.917], [4.275, 2.26, 1.677], [9.385, 4.443, 0.449], [0.46, 2.933, 4.978], [6.613, 5.683, 3.109], [10.721, 9.124, 9.917], [1.311, 7.481, 7.934], [7.892, 8.362, 3.723], [3.954, 8.956, 2.596]]}}, "run_times": ["melt and quench on the learned potential PET-MAD-S 1.6, 6 runs (98 to 103 atoms): 3,019 to 7,441 s each on 4 vCPUs (AMD EPYC, Intel Xeon).", "r²SCAN+rVV10 relaxation in VASP, 6 runs (98 to 103 atoms): 273 to 1,278 s each on 16 vCPUs (AMD EPYC, Intel Xeon).", "r²SCAN response to a field in VASP, 4 runs (98 to 103 atoms): 840 to 1,864 s each on 16 vCPUs (AMD EPYC, Intel Xeon).", "r²SCAN response to a field in VASP (again, by damped steps, as the Born charges had missed their sum rule), 3 runs (98 to 103 atoms): 947 to 5,569 s each on 16 vCPUs (AMD EPYC, Intel Xeon).", "r²SCAN+rVV10 force constants in VASP, 4 runs (98 to 103 atoms): 379 to 1,531 s each on 16 vCPUs (AMD EPYC, Intel Xeon).", "r²SCAN+rVV10 elastic constants in VASP, 5 runs (98 to 103 atoms): 653 to 1,144 s each on 16 vCPUs (AMD EPYC, Intel Xeon).", "HSE06 levels in VASP, 4 runs (98 to 103 atoms): 123 to 183 s each on 16 vCPUs (AMD EPYC, Intel Xeon).", "r²SCAN optical spectrum in VASP, 4 runs (98 to 103 atoms): 406 to 687 s each on 16 vCPUs (AMD EPYC, Intel Xeon).", "r²SCAN+rVV10 elastic constants in VASP, with no result: 705 s on 16 vCPUs (AMD EPYC)."]}